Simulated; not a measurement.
{"formula": "La2Au3Zn4Al", "space_group": "P-4m2", "property": "plasma frequency and Fermi velocity", "method": {"name": "r²SCAN", "program": "The DFT code and BoltzTraP2 26.3.1", "known_error": "In our tests on 28 metals, its plasma frequencies missed the measured ones by 13% in the median and were mostly too high, most of all in the magnets Fe and FeSn, at 1.7 and 2.6 times the measured."}, "notes": ["BoltzTraP2 interpolated the bands from 252 irreducible k-points. The sums over the Fermi surface are at 300 K, without spin–orbit coupling. The plasma frequency is Drude's, unscreened. All electrons are taken to have one mean free path λ, which isn't calculated. Correlations that make electrons heavier are left out."], "values": {"plasma_frequency_eV": 4.76, "rms_fermi_velocity_1e5_m_per_s": 5.48, "resistivity_times_mean_free_path_1e-16_ohm_m2": 12.4, "lowest_plasma_frequency_eV": 3.31, "highest_plasma_frequency_eV": 5.34, "resistivity_times_mean_free_path_along_best_axis_1e-16_ohm_m2": 9.88, "resistivity_times_mean_free_path_along_worst_axis_1e-16_ohm_m2": 25.7}, "structure": {"cell": {"a": 4.269, "c": 11.213}, "sites": [["La", "2g", 0, 0.5, 0.2494], ["Au", "1a", 0, 0, 0], ["Au", "2g", 0, 0.5, 0.6367], ["Zn", "1c", 0.5, 0.5, 0.5], ["Zn", "1d", 0, 0, 0.5], ["Zn", "2g", 0, 0.5, 0.8675], ["Al", "1b", 0.5, 0.5, 0]], "relaxed_in": "r²SCAN", "starting_structure": "a calculated one from the Alexandria database"}, "ground_state": {"method": "r²SCAN", "program": "dft", "energy_above_hull_meV_per_atom": 35, "magnetic_order": "none"}, "notes_on_the_results": {"notes": ["The plasma frequency is 5.34 eV in the ab plane and 3.31 along c, with a root mean square of 4.76. On their own k-mesh, these sums have 0.59 states per eV and atom at the Fermi level.", "The resistivity times λ is 9.88 × 10⁻¹⁶ Ω m² in the ab plane and 25.7 along c, with a harmonic mean of 12.4."]}, "run_times": {"this_property": ["r²SCAN single point with band energies (10 atoms, 256 k-points, bands at 50 k-points): 25 s on 4 vCPUs (AMD EPYC).", "r²SCAN single point with band energies, 4 runs (10 atoms, 256 k-points): from 13 s (bands at 105 k-points) to 31 s (bands at 320 k-points) on 16 vCPUs (AMD EPYC), summing to 93 s.", "BoltzTraP2, band interpolation and Boltzmann transport, 3 runs (10 atoms, 7 bands): from 4 s (50 irreducible k-points) to 6 s (252 irreducible k-points) on 4 vCPUs (AMD EPYC), summing to 15 s.", "Together these used 27 vCPU-minutes."]}}